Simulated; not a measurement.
{"formula": "VPd8Pt2", "space_group": "C2/m", "property": "magnetic ground state among collinear orders", "method": {"name": "r²SCAN", "program": "dft", "known_error": "On metals of V to Ni other than oxides and halides in our tests, it told rightly whether a magnet has a net moment or is an antiferromagnet in 82 of 96, made strong magnets' net moments 14% too large on average, and gave moments to 13 of 22 that have no magnetic order. Its competing phases and elements may have used any of our builds. Put on one zero, their energies agreed within 0.13 meV per atom in nine of ten, but about one magnetic run in fifty ended in another state."}, "notes": ["The moments are spins alone, and a site's is that within a sphere whose radius is about 0.4 of its atom's shortest bond.", "A label such as Pd1 counts that element's sites, in the structure's order.", "The values with spin–orbit coupling rest on a further run, with no atom moved and the spins started along c. All the others leave it out.", "The polarisation is averaged over about 0.1 eV.", "Moments that are too large can reverse the polarisation's sign, as they do in iron.", "In our tests r²SCAN made most magnetic metals' net moments too large, a few by over half. A weak moment can be several times too large, and even a large one may not be real."], "caution": "Some of these results are doubtful; see the notes after them.", "values": {"magnetic_order": "ferrimagnetic", "kind_of_order_is_decided_in_this_method": true, "net_moment_μB_per_formula_unit": 0.17, "magnetisation_T": 0.012, "site_moments_μB": {"V": 1.25, "Pd1": -0.11, "Pd2": -0.11, "Pd3": -0.12, "Pd4": -0.13, "Pt": -0.16}, "spin_polarisation_at_fermi_level_percent": 34, "with_spin_orbit": {"sizes_of_spin_moments_μB": {"V": 1.25, "Pt": 0.14}, "net_spin_moment_μB_per_formula_unit": 0.33}, "without_it_on_the_same_k_points": {"sizes_of_spin_moments_μB": {"V": 1.24, "Pt": 0.17}, "net_spin_moment_μB_per_formula_unit": 0.09}, "list_of_orders": [{"order": "parallel spins on V", "energy_meV_per_magnetic_atom": 0}, {"order": "spins opposed in none of the V–V pairs at 3.90 Å, all at 6.13 Å and none at 7.30 Å", "energy_meV_per_magnetic_atom": 9.8}, {"order": "spins opposed in all of the V–V pairs at 3.90 Å, all at 6.13 Å and half at 7.30 Å", "energy_meV_per_magnetic_atom": 12.0}, {"order": "spins opposed in half of the V–V pairs at 3.90 Å, half at 6.13 Å and 1/4 at 7.30 Å", "energy_meV_per_magnetic_atom": 12.8}]}, "structure": {"cell": {"a": 14.066, "b": 3.895, "c": 6.133, "beta": 104.71}, "sites": [["V", "2a", 0, 0, 0], ["Pd", "4i", 0.0888, 0, 0.4428], ["Pd", "4i", 0.1793, 0, 0.9075], ["Pd", "4i", 0.3675, 0, 0.8256], ["Pd", "4i", 0.4557, 0, 0.2663], ["Pt", "4i", 0.2743, 0, 0.3667]], "relaxed_in": "r²SCAN", "starting_structure": "a calculated one from the Alexandria database"}, "ground_state": {"method": "r²SCAN", "program": "dft", "energy_above_hull_meV_per_atom": 31}, "notes_on_the_results": {"notes": ["By their coarse meshes of k-points, the list's energies can be several meV off.", "The sites' moments are largely cancelled by an opposed spin that is spread over the other atoms and between them.", "This is the lowest state found from eight collinear starts. The list's distances and energies, per V, are from rougher runs with fewer k-points, on the structure relaxed from parallel spins. With the full k-points, and relaxed only where that promised a gain, the best other state whose large spins aren't parallel lies 9.0 meV per V higher. The list leaves out further states, from +13.2 up."]}}